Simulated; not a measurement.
{"formula": "Ag2Cr2GeS6", "space_group": "C2/m", "property": "magnetic ground state among collinear orders", "method": {"name": "r²SCAN", "program": "dft", "known_error": "On insulators without a U in our tests, it told rightly whether a magnet has a net moment or is an antiferromagnet in 124 of 135, missed measured ordered moments by 0.4 μB on average, and gave an order to 9 of 22 that really have none. Its competing phases and elements may have used one too. Put on one zero, their energies agreed within 0.13 meV per atom in nine of ten, but about one magnetic run in fifty ended in another state."}, "notes": ["The moments are spins alone, and a site's is that within a sphere whose radius is about 0.4 of its atom's shortest bond.", "A label such as S2 counts that element's sites, in the structure's order."], "caution": "Some of these results are doubtful; see the notes after them.", "structure": {"cell": {"a": 6.087, "b": 10.418, "c": 7.274, "beta": 98.67}, "sites": [["Ag", "4g", 0, 0.1601, 0], ["Cr", "4h", 0, 0.3409, 0.5], ["Ge", "2c", 0, 0, 0.5], ["S", "4i", 0.3583, 0, 0.6863], ["S", "8j", 0.1359, 0.1687, 0.3215]], "relaxed_in": "r²SCAN", "starting_structure": "a calculated one from the Alexandria database"}, "values": {"magnetic_order": "antiferromagnetic", "kind_of_order_is_decided_in_this_method": true, "net_moment_μB_per_formula_unit": 0.0, "site_moments_μB": {"Cr": [2.66, -2.66], "S2": [0.05, -0.05]}, "list_of_orders": [{"order": "spins opposed in none of the Cr–Cr pairs at 3.40 Å, half at 3.56 Å and all at 7.32 Å", "energy_meV_per_magnetic_atom": -19.4}, {"order": "spins opposed in none of the Cr–Cr pairs at 3.40 Å, half at 3.56 Å and none at 7.32 Å", "energy_meV_per_magnetic_atom": -19.0}, {"order": "the ground state's order (spins opposed in all of the Cr–Cr pairs at 3.40 Å, none at 3.56 Å and all at 7.32 Å)", "energy_meV_per_magnetic_atom": -18.8}, {"order": "spins opposed in all of the Cr–Cr pairs at 3.40 Å, none at 3.56 Å and none at 7.32 Å", "energy_meV_per_magnetic_atom": -18.1}, {"order": "parallel spins", "energy_meV_per_magnetic_atom": 0}]}, "ground_state": {"method": "r²SCAN", "program": "dft", "energy_above_hull_meV_per_atom": 38}, "notes_on_the_results": {"notes": ["By their coarse meshes of k-points, the list's energies can be several meV off.", "Spins are opposed in all of the Cr–Cr pairs at 3.32 Å and in none at 3.58 Å.", "This is the lowest state found from 13 collinear starts. The list's distances and energies, per Cr, are from rougher runs with fewer k-points, on the structure relaxed from parallel spins. With the two compared states relaxed and with the full k-points, this state lies 26 meV per Cr below parallel spins. The order that is lowest in the list has no final run to set against this one, so the pattern of the opposed spins is in doubt. The list leaves out further states, from −11.1 up.", "Without a U, the gap in r²SCAN of a compound with moments on an open d shell can be several times too narrow."]}}